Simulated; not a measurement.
{"step": "Al(CH3)2(Cp)* → Al(CH3)(Cp)* + CH3*", "abbreviations": {"Cp": "cyclopentadienyl, C5H5"}, "face": "NiAl(100)", "about": "Part of a network of reactions for the thermal atomic layer deposition of NiAl on itself. The slab was cut from the crystal at rev-vdW-DF2's lattice (a = 2.881 Å), and is 8.6 Å thick, with its lowest 57% of atoms held and Al outermost. In rev-vdW-DF2 its surface energy is 26% above that of the lowest face that was tried, (110), at chemical potentials midway between those of the film's equilibria with its two neighbouring solids. In rev-vdW-DF2's tests of this slab with Cl, CO and an adatom, a finer k-mesh than the energies' moved an energy of adsorption by up to 0.02 eV (1.4%), a wider cell (where the site was the same) by 0.007 eV (0.4%), and more held layers by 0.03 eV (1.9%), where the percentages are of those energies' mean size.", "method": "Plane-wave PAW DFT in our DFT code. rev-vdW-DF2 made the structures and vibrations, from starts that learned potentials proposed, and r²SCAN+rVV10, optB88-vdW and RPBE are single points on those structures. optB88-vdW is close kin to rev-vdW-DF2, so their agreement shows little, and RPBE has no dispersion, so it binds large fragments too weakly. A star marks what is adsorbed. Each fragment is alone in its cell on a clean face, where a film that grows is crowded and rough. Energies are electronic, with no zero-point energy unless they say so. The slab is Al48Ni36, with its lowest 48 atoms held, in a cell of 1.00 nm² by 27.5 Å, with a dipole correction. Its k-mesh is 2×2 shifted for structures and 3×3 shifted for energies, which are extrapolated from a Gaussian smearing of 0.2 eV. Each energy had a search for lower electronic states. rev-vdW-DF2's also tested for a magnet, and the other methods have spin only where it found one. Wavenumbers are with the slab held still, so by the reduced mass the stretch of a bond to one of its atoms is too low, by up to about half where that atom is much the lighter. Reactants and products are each at their lowest found, and apart, from runs that aren't among those timed here. Free molecules and solids were relaxed in rev-vdW-DF2 too, in cells and meshes of their own, and each method has one cutoff for them and the slab. Atoms count as bonded within 1.22 times the sum of their covalent radii plus 0.1 Å, and hollows of different stacking aren't told apart.", "search": "The learned potential PET-MAD began 18 scans and 40 guesses with the bonds half made, and refined the lowest, which it also tried at 24 other places. Another learned potential climbed from 32 copies of the lowest tops. DFT tried 2 of the lowest paths, and a lower one may exist. Moves between sites and conformers are taken to be faster than the step. One calculator jumped between all these structures, which is the likely cause of any warning on its trajectory's energy.", "known_errors": ["Against 15 barriers of small molecules on Ru, Rh, Ir and NiAl, derived from measurements (three are those of functionals that match molecular beams, one of them RPBE), the mean absolute error was 0.41 eV (46% of the mean size) in rev-vdW-DF2, 0.50 (55%) in r²SCAN+rVV10, 0.35 (39%) in optB88-vdW and 0.16 (18%) in RPBE. On average rev-vdW-DF2 put the 7 from the gas 0.56 eV (77%) too low, the 5 splittings on the surface 0.29 eV (31%) too low and the 3 recombinations 0.28 eV (22%) too high. In rev-vdW-DF2, 29 differences between them of over 0.2 eV (0.87 on average) were 58% off, and 86% had the right sign. So rev-vdW-DF2 missed our pass mark (0.2 eV and 25%, with differences under 50% off and 85% right in sign). RPBE met it. Trends between faces are barely tested. No measured case had a halogen, a precursor or a large ligand, or was on Mo or a silicide.", "In all 26 whole reactions that were checked against tabulated enthalpies (of metal halides, carbonyls and RuO₄), all four methods put the way from the gaseous precursor to the film too far uphill, by a mean 1.6 to 1.9 eV a molecule (47% to 57% of the mean size). Their spread doesn't show this error, and how it's shared among the steps is unknown.", "A random 162 steps were searched again on PET-MAD alone, about three times as hard and from another seed. In rev-vdW-DF2 its top was over 0.1 eV lower (about 14% of a typical barrier) in 24, and that much higher in 11. Only 10 of the lower ones were converged saddles that lead to the products, and those were at most 0.5 eV lower.", "As a test of the program alone, VASP made r²SCAN+rVV10 single points on the same structures for 1099 steps of smaller fragments without spin. Its barriers differed from our DFT code's by a mean 0.004 eV (0.6% of their mean size), and by at most 0.03."], "outcome": "The top is a saddle that was converged on DFT's forces, with a negative curvature along its mode. DFT relaxations from its two sides gave the structures before and after it. Those could stop at 0.05 eV/Å, so either may be a shelf and no true minimum.", "top_above_the_reactants_eV": {"rev-vdW-DF2": 0.49, "r²SCAN+rVV10": 0.51, "optB88-vdW": 0.49, "RPBE": 0.5, "range": "0.02 eV, 4% of their mean size (0.02 eV without RPBE)"}, "top_above_the_free_molecule_eV": {"rev-vdW-DF2": -2.21, "r²SCAN+rVV10": -2.28, "optB88-vdW": -2.3, "RPBE": -0.64, "range": "1.66 eV, 89% of their mean size (0.09 eV without RPBE)", "signs": "agree"}, "reaction_energy_eV": {"rev-vdW-DF2": -0.29, "r²SCAN+rVV10": -0.21, "optB88-vdW": -0.32, "RPBE": -0.46, "range": "0.25 eV, 78% of their mean size (0.11 eV without RPBE)", "signs": "agree"}, "rates": {"about": "By transition-state theory, at kT/h over the highest in free energy of the top and the two sides, with no tunnelling, diffusion or count of equivalent paths. Where two fragments meet, a constant is per site, and is to be multiplied by both coverages. The adsorbate's atoms vibrate harmonically on a rigid slab, with imaginary modes and those under 50 cm⁻¹ raised to that, which understates the entropy of what is loosely bound.", "°C": [200, 300, 400], "forward": {"rev-vdW-DF2_zero_point_change_to_the_top_eV": -0.04, "rev-vdW-DF2_prefactor_over_the_top_at_300_°C_per_s": "1.2e+13", "log10_rate_constant_per_s": {"rev-vdW-DF2": [8.3, 9.1, 9.8], "r²SCAN+rVV10": [8.1, 9.0, 9.6], "optB88-vdW": [8.2, 9.1, 9.8], "RPBE": [8.2, 9.1, 9.7], "range": [0.2, 0.1, 0.2], "range_without_RPBE": [0.2, 0.1, 0.2]}}, "backward": {"rev-vdW-DF2_zero_point_change_to_the_top_eV": -0.03, "rev-vdW-DF2_prefactor_over_the_top_at_300_°C_per_s": "9.1e+11", "log10_rate_constant_per_s": {"rev-vdW-DF2": [3.9, 5.4, 6.4], "r²SCAN+rVV10": [4.7, 6.0, 6.9], "optB88-vdW": [3.7, 5.1, 6.2], "RPBE": [2.0, 3.8, 5.0], "range": [2.7, 2.2, 1.9], "range_without_RPBE": [1.0, 0.9, 0.7]}}, "from_the_gas": {"about": "Of an ideal gas that is trapped at every collision, and then either leaves or takes this step, on 15 sites a nm².", "collisions_per_site_and_s_at_10_Pa": [7300.0, 6600.0, 6100.0], "log10_chance_per_collision": {"rev-vdW-DF2": [0.0, 0.0, 0.0], "r²SCAN+rVV10": [0.0, 0.0, 0.0], "optB88-vdW": [0.0, 0.0, 0.0], "RPBE": [-0.1, -0.9, -1.7], "range": [0.1, 0.9, 1.7], "range_without_RPBE": [0.0, 0.0, 0.0]}}}, "in_rev-vdW-DF2": {"apart": {"Al(CH3)2(Cp)*": "Al to 2 Al; C to 1 Al (×5)", "Al(CH3)(Cp)*": "Al to 2 Al; C to 1 Al (×4)", "CH3*": "C to 1 Al"}, "along_the_path": {"before": {"eV_against_the_top_on_the_structures_mesh": -0.5, "parting_Al1–C6_Å": 2.36, "bonded": "Al to 2 Al; C to 1 Al (×5)"}, "top": {"eV_against_the_top_on_the_structures_mesh": 0.0, "parting_Al1–C6_Å": 3.47, "bonded": "Al to 1 Al; C to 2 Al; C to 1 Al (×4)"}, "after": {"eV_against_the_top_on_the_structures_mesh": -0.71, "parting_Al1–C6_Å": 4.33, "bonded": "Al to 2 Al; C to 1 Al (×5)"}}, "at_the_top": {"bonds_to_the_slab_Å": {"Al1–Al(s)": [2.64], "C6–Al(s)": [2.19, 2.31], "C12–Al(s)": [2.04], "C14–Al(s)": [2.04], "C16–Al(s)": [2.04], "C18–Al(s)": [2.04]}, "own_bonds_Å": {"Al1–C2": 1.98, "Al1–C10": 2.0, "C10–C12": 1.54, "C12–C14": 1.56, "C14–C16": 1.57, "C10–C18": 1.54, "C16–C18": 1.57}, "bader_charge_e": "not given, as its basins were doubtful", "work_function_eV": {"clean": 4.22, "with_it": 4.16}, "largest_move_of_a_slab_atom_Å": 0.16, "wavenumbers_cm-1": "212i 57 83 103 124 136 142 175 183 202 236 299 343 353 375 423 459 532 571 585 608 625 654 664 713 782 833 880 881 916 929 977 994 998 1045 1120 1134 1162 1167 1175 1187 1209 1349 1375 1392 1399 2784 2799 2887 2908 2914 2916 2916 2932 2983 2995 3002", "structure_Å": "Al1 0.00 0.00 2.45; C2 -0.95 -0.87 3.95; H3 -0.21 -1.36 4.62; H4 -1.50 -0.15 4.57; H5 -1.64 -1.66 3.62; C6 -3.19 1.20 1.81; H7 -4.21 1.48 2.18; H8 -2.50 1.90 2.31; H9 -3.09 0.19 2.25; C10 0.85 1.81 2.65; H11 0.96 2.01 3.74; C12 2.23 1.79 1.98; H13 2.97 1.16 2.51; C14 2.68 3.28 1.88; H15 3.31 3.56 2.75; C16 1.36 4.10 1.89; H17 1.34 4.79 2.76; C18 0.20 3.04 1.99; H19 -0.66 3.44 2.55; Al(s) 0.41 -1.20 0.14; Al(s) -4.20 1.86 -0.02; Al(s) -2.01 0.43 -0.02; Al(s) 2.10 1.14 0.05; Al(s) 3.66 3.52 0.12; Al(s) 1.27 5.10 0.11; Al(s) -0.32 2.76 0.04"}}, "notes": ["No barrier was sought between the gas and its adsorbed state."], "doubts": ["Some of these results are doubtful; see the notes after them."], "notes_on_the_results": {"doubts": ["Al(CH3)2(Cp)* has a ring that lies on the slab, and holds its Al by only one carbon, so it's well on the way to splitting.", "Al(CH3)(Cp)* has a ring that lies on the slab, and holds its Al by only one carbon, so it's well on the way to splitting."]}, "run_times": ["a search for a fragment's poses with the learned potential PET-MAD (103 atoms): 1,911 s on 16 vCPUs (Intel Xeon).", "a search for a step's saddles with the learned potential PET-MAD (103 atoms): 1,922 s on 16 vCPUs (AMD EPYC).", "rev-vdW-DF2 search for a saddle and its ends in our DFT code, with the learned potential PET-MAD choosing the steps (103 atoms): 1,361 s on 16 vCPUs (Intel Xeon).", "rev-vdW-DF2 relaxation of a slab in our DFT code (84 atoms): 53 s on 16 vCPUs (Intel Xeon).", "rev-vdW-DF2 single point on a slab in our DFT code, with a search for lower electronic states, 3 runs (84 to 103 atoms): 37 to 879 s each on 16 vCPUs (AMD EPYC, Intel Xeon).", "r²SCAN+rVV10 single point on a slab in our DFT code, with a search for lower electronic states, 2 runs (84 to 103 atoms): 130 to 527 s each on 16 vCPUs (AMD EPYC, Intel Xeon).", "optB88-vdW single point on a slab in our DFT code, with a search for lower electronic states, 2 runs (84 to 103 atoms): 70 to 73 s each on 16 vCPUs (AMD EPYC, Intel Xeon).", "RPBE single point on a slab in our DFT code, with a search for lower electronic states, 2 runs (84 to 103 atoms): 44 to 47 s each on 16 vCPUs (AMD EPYC, Intel Xeon).", "searches for saddles and their ends with a learned potential, and not DFT (103 atoms): 19 s on one shared H100.", "rev-vdW-DF2 force constants of an adsorbate by finite differences in our DFT code, 4 runs (103 atoms): 379 to 788 s each on 16 vCPUs (AMD EPYC, Intel Xeon)."]}